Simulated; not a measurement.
{"formula": "BaNd2FeS5", "space_group": "I4/mcm", "property": "Raman spectrum", "method": {"name": "harmonic modes at Γ, from force constants by displacements in r²SCAN", "program": "Our DFT code, with our own scripts for the modes and their symmetries", "known_error": "In our tests on 11 magnets with a gap, ten of them with a U, half of 62 measured Raman lines were met within 1.2%, and nine in ten within 3.8%."}, "notes": ["Only a few kinds of bond are examined in naming a mode's motion, so it may also stretch others.", "The magnetic order has less symmetry than the atoms, and the modes are averaged over its domains, so any splitting that it causes is left out.", "Scattering by magnons is left out.", "Our tests of these vibrations against measurement had no crystal with a partly filled 4f shell in the core.", "The remaining notes are on the crystal's structure and ground state.", "Nd is calculated as trivalent, with its 4f electrons held in the core, so their moment and levels are left out. Its PAW file is pslibrary's, regenerated with an added f projector that was set by agreement with VASP.", "r²SCAN can choose the wrong magnetic order, or give one to a crystal that really has none."], "caution": "Some of these results are doubtful; see the notes after them.", "values": {"lines_allowed_by_symmetry": 15, "strongest_line_cm-1": null, "strongest_line_percent_of_area": null, "strongest_line_efficiency_1e-9_per_cm_per_sr": null, "total_efficiency_1e-9_per_cm_per_sr": null, "lines": [{"frequency_cm-1": 70, "symmetry": "Eg", "kinetic_energy_and_motion": "Ba 70%, Nd 29%"}, {"frequency_cm-1": 82, "symmetry": "B1g", "kinetic_energy_and_motion": "Nd 98%"}, {"frequency_cm-1": 82, "symmetry": "Eg", "kinetic_energy_and_motion": "Nd 49%, Ba 24%, Fe 19%"}, {"frequency_cm-1": 127, "symmetry": "A1g", "kinetic_energy_and_motion": "Nd 99%"}, {"frequency_cm-1": 130, "symmetry": "B2g", "kinetic_energy_and_motion": "Nd 57%, Fe 27%, S 17%"}, {"frequency_cm-1": 131, "symmetry": "Eg", "kinetic_energy_and_motion": "S 63%, Fe 26%"}, {"frequency_cm-1": 157, "symmetry": "Eg", "kinetic_energy_and_motion": "S 68%, Fe 18%"}, {"frequency_cm-1": 166, "symmetry": "B1g", "kinetic_energy_and_motion": "S 98%; bends FeS₄ groups"}, {"frequency_cm-1": 187, "symmetry": "Eg", "kinetic_energy_and_motion": "S 81%, Fe 16%; bends FeS₄ groups"}, {"frequency_cm-1": 193, "symmetry": "B2g", "kinetic_energy_and_motion": "Nd 42%, Fe 33%, S 25%; stretches Nd–S"}, {"frequency_cm-1": 224, "symmetry": "A1g", "kinetic_energy_and_motion": "S 100%; bends FeS₄ groups"}, {"frequency_cm-1": 225, "symmetry": "B2g", "kinetic_energy_and_motion": "S 81%, Fe 18%; bends FeS₄ groups"}, {"frequency_cm-1": 356, "symmetry": "Eg", "kinetic_energy_and_motion": "S 79%, Fe 21%; stretches Fe–S antisymmetrically"}, {"frequency_cm-1": 375, "symmetry": "A1g", "kinetic_energy_and_motion": "S 99%; stretches Fe–S symmetrically"}, {"frequency_cm-1": 392, "symmetry": "B2g", "kinetic_energy_and_motion": "S 78%, Fe 22%; stretches Fe–S antisymmetrically"}], "optical_modes_by_where_symmetry_allows_them": {"Raman": "3A1g + 2B1g + 4B2g + 6Eg", "infrared": "5A2u + 8Eu", "neither Raman nor infrared": "2A1u + 3A2g + 3B1u + B2u"}}, "structure": {"cell": {"a": 7.89, "c": 13.5}, "sites": [["Ba", "4a", 0, 0, 0.25], ["Nd", "8h", 0.1619, 0.6619, 0], ["Fe", "4b", 0, 0.5, 0.25], ["S", "4c", 0, 0, 0], ["S", "16l", 0.1484, 0.6484, 0.3643]], "relaxed_in": "r²SCAN", "starting_structure": "a calculated one from the Materials Project"}, "ground_state": {"method": "r²SCAN", "program": "our DFT code", "energy_above_hull_meV_per_atom": 17, "magnetic_order_without_4f_moments": "antiferromagnetic"}, "notes_on_the_results": {"notes": ["The lines' areas aren't calculated. Our DFT code gives a magnet's only in a GGA, and in PBEsol without a U this one has no gap, or almost none.", "Its harmonic spectrum, by frozen waves, isn't settled, since shifts of the atoms by about 0.003 Å changed the energy or the moments by more than harmonic forces allow. So its stability isn't known, and the same may have spoilt the numbers here.", "The remaining notes are on the crystal's structure and ground state.", "Calculated moments can open a gap as narrow as this crystal's in one that is really a metal, as r²SCAN's do in TaSe₂, though a real gap may also be wider."]}, "run_times": {"this_property": ["Our DFT code, r²SCAN finite-difference Γ-point phonons with their ground state (36 atoms, 60 k-points, spin-polarised): 2.5 h on 16 vCPUs (Intel Xeon).", "Our DFT code, PBEsol single point (36 atoms, 16 k-points, spin-polarised): 62 s on 4 vCPUs (Intel Xeon).", "Together these used 41 vCPU-hours."]}}